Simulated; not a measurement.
{"formula": "NH4GaBP2O8(OH)", "space_group": "P2_1/c", "property": "electric field gradients and quadrupole couplings", "method": {"name": "r²SCAN", "program": "dft", "known_error": "In our tests on 74 crystals, 83 quadrupole couplings of various elements lay typically 10% from the measured ones, and within 25% four times in five, though small ones can be far off."}, "notes": ["The gradients are for atoms at rest. Vzz is the tensor's principal value of largest size. A coupling is the size of eQVzz/h, for the isotope's tabulated quadrupole moment Q (Stone, IAEA, INDC(NDS)-0833, 2021). A site's number counts its element's sites in the structure's order.", "Our tests had no ²H, and no ¹⁴N in a molecule. Where water or a CH₃, NH₃ or NH₄ group turns, a measured coupling is an average, and can be far smaller.", "The remaining notes are on the crystal's structure and ground state.", "The gap in r²SCAN is typically 20 to 30% too narrow, by our tests."], "caution": "Some of these results are doubtful; see the notes after them.", "values": {"sites": {"N": {"Vzz_1e21_V_per_m2": -0.8, "asymmetry": 0.8, "isotope": "14N", "quadrupole_coupling_size_MHz": 0.396, "highest_NQR_line_MHz": 0.376}, "H1": {"Vzz_1e21_V_per_m2": 3.05, "asymmetry": 0.01, "isotope": "2H", "quadrupole_coupling_size_MHz": 0.211, "highest_NQR_line_MHz": 0.159}, "H2": {"Vzz_1e21_V_per_m2": 2.57, "asymmetry": 0.01, "isotope": "2H", "quadrupole_coupling_size_MHz": 0.177, "highest_NQR_line_MHz": 0.134}, "H3": {"Vzz_1e21_V_per_m2": 2.86, "asymmetry": 0.01, "isotope": "2H", "quadrupole_coupling_size_MHz": 0.198, "highest_NQR_line_MHz": 0.149}, "H4": {"Vzz_1e21_V_per_m2": 3.18, "asymmetry": 0.02, "isotope": "2H", "quadrupole_coupling_size_MHz": 0.22, "highest_NQR_line_MHz": 0.166}, "H5": {"Vzz_1e21_V_per_m2": 4.3, "asymmetry": 0.08, "isotope": "2H", "quadrupole_coupling_size_MHz": 0.297, "highest_NQR_line_MHz": 0.228}, "Ga": {"Vzz_1e21_V_per_m2": -2.65, "asymmetry": 0.27, "Vzz_axis": "towards a neighbouring O", "isotope": "69Ga", "quadrupole_coupling_size_MHz": 11.0, "highest_NQR_line_MHz": 5.55}, "B": {"Vzz_1e21_V_per_m2": -0.25, "asymmetry": 0.26, "isotope": "11B", "quadrupole_coupling_size_MHz": 0.244, "highest_NQR_line_MHz": 0.124}, "P1": {"Vzz_1e21_V_per_m2": 2.23, "asymmetry": 0.32}, "P2": {"Vzz_1e21_V_per_m2": -3.27, "asymmetry": 0.44}, "O1": {"Vzz_1e21_V_per_m2": 10.0, "asymmetry": 0.42, "isotope": "17O", "quadrupole_coupling_size_MHz": 6.21, "highest_NQR_line_MHz": 1.8}, "O2": {"Vzz_1e21_V_per_m2": 9.83, "asymmetry": 0.41, "isotope": "17O", "quadrupole_coupling_size_MHz": 6.08, "highest_NQR_line_MHz": 1.77}, "O3": {"Vzz_1e21_V_per_m2": 10.7, "asymmetry": 0.32, "isotope": "17O", "quadrupole_coupling_size_MHz": 6.64, "highest_NQR_line_MHz": 1.95}, "O4": {"Vzz_1e21_V_per_m2": 11.2, "asymmetry": 0.64, "isotope": "17O", "quadrupole_coupling_size_MHz": 6.94, "highest_NQR_line_MHz": 1.95}, "O5": {"Vzz_1e21_V_per_m2": 12.7, "asymmetry": 1.0, "isotope": "17O", "quadrupole_coupling_size_MHz": 7.83, "highest_NQR_line_MHz": 2.07}, "O6": {"Vzz_1e21_V_per_m2": 10.0, "asymmetry": 0.41, "isotope": "17O", "quadrupole_coupling_size_MHz": 6.2, "highest_NQR_line_MHz": 1.81}, "O7": {"Vzz_1e21_V_per_m2": 9.72, "asymmetry": 0.43, "isotope": "17O", "quadrupole_coupling_size_MHz": 6.01, "highest_NQR_line_MHz": 1.75}, "O8": {"Vzz_1e21_V_per_m2": 12.4, "asymmetry": 0.34, "isotope": "17O", "quadrupole_coupling_size_MHz": 7.68, "highest_NQR_line_MHz": 2.25}, "O9": {"Vzz_1e21_V_per_m2": 11.8, "asymmetry": 0.44, "isotope": "17O", "quadrupole_coupling_size_MHz": 7.31, "highest_NQR_line_MHz": 2.12}}}, "structure": {"cell": {"a": 9.398, "b": 8.274, "c": 9.619, "beta": 103.88}, "sites": [["N", "4e", 0.1747, 0.0967, 0.0651], ["H", "4e", 0.1043, 0.1875, 0.0201], ["H", "4e", 0.1421, 0.0512, 0.153], ["H", "4e", 0.175, 0.0057, -0.0076], ["H", "4e", 0.2777, 0.1426, 0.1017], ["H", "4e", 0.3928, 0.074, 0.5], ["Ga", "4e", 0.2082, 0.6544, 0.9345], ["B", "4e", 0.3318, 0.0617, 0.6933], ["P", "4e", 0.074, 0.5599, 0.2048], ["P", "4e", 0.4174, 0.7403, 0.7247], ["O", "4e", 0.0767, 0.5137, 0.8036], ["O", "4e", 0.0804, 0.661, 0.0736], ["O", "4e", 0.1124, 0.6545, 0.3457], ["O", "4e", 0.1866, 0.083, 0.7201], ["O", "4e", 0.3083, 0.0468, 0.5356], ["O", "4e", 0.3504, 0.6289, 0.817], ["O", "4e", 0.3535, 0.7157, 0.566], ["O", "4e", 0.4076, 0.5799, 0.2682], ["O", "4e", 0.4137, 0.2091, 0.7413]], "relaxed_in": "r²SCAN", "starting_structure": "a measured one from the Crystallography Open Database"}, "ground_state": {"method": "r²SCAN", "program": "dft", "energy_above_hull_meV_per_atom": 0, "magnetic_order": "none"}, "notes_on_the_results": {"notes": ["By Löwdin's projections, Ga's p orbital along the axis of Vzz holds 0.42 electrons, and the two across it 0.41 each on average. These counts move charge from anions to cations, so they compare only between sites with like neighbours, and to about 0.03 electron. In our tests an imbalance of under 0.2 electron followed the gradient poorly.", "Where the asymmetry is near 1, Vzz's sign and axis say little."]}, "run_times": {"this_property": ["r²SCAN single point with electric field gradients (76 atoms, 60 k-points): 27 s on 16 vCPUs (AMD EPYC).", "r²SCAN single point (76 atoms, 60 k-points): 39 s on 16 vCPUs (AMD EPYC).", "Together these used 18 vCPU-minutes."]}}